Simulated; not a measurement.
{"formula": "CaV3O7", "space_group": "Pnma", "property": "orbital make-up of the electronic states", "method": {"name": "r²SCAN+U (U = 1 eV on V), with Löwdin's projections of the states", "program": "our DFT code", "known_error": "In our tests on eleven compounds of Cr to Ni, VASP's U, which acts on other orbitals than our DFT code's, gave the d states 1 to 9 points more of the valence edge, in one made the lowest empty state another band's, and moved the d states' centre up by up to 0.4 eV and the anion's p down by up to 0.6 in the five where those were compared, while another choice of orbitals often changes a share by 10 to 60% of itself."}, "notes": ["Our DFT code projects the states on free atoms' orbitals, made orthogonal by Löwdin's method, and our own script averages over energy, so counts and shares are approximate.", "A shell's centre is the mean energy of the middle 80% of its filled states, over all its element's atoms, and its marks are the means around their 10% and 90% points. Its count includes its share of the bonds, so a formally empty shell has one too.", "What a shell has below the lowest energy that is counted, as in the 2s bands of N, O and F, is left out, so its count can be short.", "Energies are from the valence-band top, and states are counted down to −12 eV. A shell may have gaps between its marks, so its centre is a mean and needn't be a level. Weight in a distant band can pull a mark far out, and the centre too.", "The U lowers the filled states of the shell that it acts on and raises the empty ones, so these figures depend on its size.", "The shares of the highest filled and the lowest empty state are means over any states that are degenerate with them. Those within 0.3 eV can differ, since a flatter band nearby can outweigh that state.", "The rest of the states lies in shells that aren't named, such as most elements' outer s, or in no orbital, as between the atoms. Most metals' empty p shells aren't projected on, so their neighbours' counts and shares take in part of that weight.", "The empty d shell of Ca is projected on for the shares, and not for the counts.", "The d shell of Ca is wide enough to take in part of the neighbours' states, so its weight in the filled states can be too high.", "The remaining notes are on the crystal's structure and ground state.", "r²SCAN+U can choose the wrong magnetic order, or give one to a crystal that really has none.", "A U can give moments to a compound with one d electron that really has none, as it does the metal SrVO₃, and VO₂, whose ions really pair."], "caution": "The crystal's structure or ground state is in some doubt; see the notes after the results.", "values": {"filled_shells": {"V 3d": {"electrons_per_atom": 3.0, "centre_eV": -3.48, "lower_mark_eV": -5.7, "upper_mark_eV": -0.2}, "O 2p": {"electrons_per_atom": 4.9, "centre_eV": -3.97, "lower_mark_eV": -5.7, "upper_mark_eV": -2.6}}, "shares_within_0.3_eV_of_the_valence_band_top_percent": {"V 3d": 81, "O 2p": 18, "the rest": 2}, "shares_within_0.3_eV_of_the_conduction_band_bottom_percent": {"V 3d": 74, "O 2p": 19, "Ca 3d": 2, "the rest": 5}, "shares_of_the_highest_filled_state_percent": {"V 3d": 78, "O 2p": 21, "the rest": 1}, "shares_of_the_lowest_empty_state_percent": {"V 3d": 75, "O 2p": 20, "Ca 3d": 2, "the rest": 3}}, "structure": {"cell": {"a": 10.5, "b": 10.348, "c": 5.275}, "sites": [["Ca", "4c", 0.0819, 0.25, 0.1941], ["V", "4c", 0.2897, 0.25, 0.7034], ["V", "8d", 0.1863, 0.5213, 0.7123], ["O", "4c", 0.4439, 0.25, 0.6878], ["O", "8d", 0.0397, 0.5677, 0.7307], ["O", "8d", 0.2202, 0.1198, 0.4707], ["O", "8d", 0.2263, 0.1201, 0.9463]], "relaxed_in": "r²SCAN+U (U = 1 eV on V)", "starting_structure": "a measured one from the Crystallography Open Database"}, "ground_state": {"method": "r²SCAN+U", "program": "our DFT code", "energy_above_hull_meV_per_atom": 0, "magnetic_order": "antiferromagnetic", "kind_of_order_is_decided_in_this_method": false}, "notes_on_the_results": {"notes": ["The remaining notes are on the crystal's structure and ground state.", "The magnetic order is undecided, since the lowest states are too close to rank with confidence.", "The electrons with a U may settle in several states, and this is the lowest that a search found in this cell."]}, "run_times": {"this_property": ["Our DFT code, r²SCAN+U single point with density of states, 2 runs (44 atoms, 45 k-points, 396-point k-mesh for the density of states, spin-polarised): 3.6 to 5.3 min each on 16 vCPUs (AMD EPYC).", "Of these, the runs added for the analysis of the shells used 85 vCPU-minutes.", "Of these, the runs added for the analysis of the band edges used 58 vCPU-minutes."]}}